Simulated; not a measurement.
{"formula": "RbNpSe2", "space_group": "R-3m", "property": "Bader charges", "method": {"name": "r²SCAN+rVV10, with Bader's analysis of the density", "program": "our DFT code", "known_error": "In our tests on over 100 crystals, our DFT code's and VASP's mean charges of an element differed by 0.01 e in the median, and by about 0.3 e at most, in perchlorates, where our DFT code's match a calculation with all the electrons."}, "notes": ["A Bader charge is not an oxidation state: in a salt it's usually smaller, and in an alloy it also counts how the atoms share the space.", "Our own script averages the atoms' charges, and gives any maximum of the density on a bond between two like atoms of a non-metal or metalloid to those atoms.", "The values leave out spin–orbit coupling.", "The remaining notes are on the crystal's structure and ground state.", "A partly filled 5f shell has several states in r²SCAN, and a calculation can end in one that is up to 0.1 eV per atom above the lowest, with another gap and another ranking of the magnetic orders.", "The ground state's moments on neptunium are the spins alone, without the orbital moments that spin–orbit coupling brings. The real moments on neptunium, and their order, may be quite different, or they may vanish.", "r²SCAN puts the filled 5f levels of neptunium too high and the empty ones too low, so the real gap may be much wider than r²SCAN's.", "The ground state's two gaps alone don't show whether spin–orbit coupling has inverted the bands.", "With spin–orbit coupling a gap in r²SCAN+rVV10 is usually too narrow, unless the bands are inverted, so it needn't be nearer the real one than the gap without.", "r²SCAN+rVV10 can choose the wrong magnetic order, or give one to a crystal that really has none."], "caution": "The crystal's structure or ground state is in some doubt; see the notes after the results.", "structure": {"cell": {"a": 4.328, "c": 23.714}, "sites": [["Rb", "3a", 0, 0, 0], ["Np", "3b", 0, 0, 0.5], ["Se", "6c", 0, 0, 0.234]], "relaxed_in": "r²SCAN+rVV10", "starting_structure": "a calculated one from the Alexandria database"}, "values": {"mean_charges_e": {"Rb": 0.79, "Np": 1.8, "Se": -1.29}, "mean_basin_volumes_Å3": {"Rb": 28.6, "Np": 22.6, "Se": 38.5}}, "ground_state": {"method": "r²SCAN+rVV10", "program": "our DFT code", "energy_above_hull_meV_per_atom": 0, "magnetic_order": "ferromagnetic", "kind_of_order_is_decided_in_this_method": false}, "notes_on_the_results": {"notes": ["The remaining notes are on the crystal's structure and ground state.", "The magnetic order is undecided, since the lowest states are too close to rank with confidence.", "A distortion to a lower symmetry strains the crystal by up to 0.2%, which is averaged out in the structure that is given."]}, "run_times": {"this_property": ["Our DFT code, r²SCAN+rVV10 single point with Bader charges (4 atoms, 300 k-points, spin-polarised): 2.5 min on 4 vCPUs (Intel Xeon)."]}}